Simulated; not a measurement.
{"formula": "Ti2V2Ru", "space_group": "I4/mmm", "property": "altermagnetism and spin splitting", "method": {"name": "r²SCAN", "program": "our DFT code", "known_error": "Its classing of a given order agreed with a second analysis for all 137 antiferromagnets in our tests, so it is as sure as the calculated order and structure."}, "notes": ["In the calculated order, spins are opposed in half of the V–V pairs at 2.63 Å and in all at 3.08 Å. The real crystal's pattern can be another.", "The remaining notes are on the crystal's structure and ground state.", "r²SCAN can give a metal moments that are too large, or that the real one lacks, and can choose the wrong order.", "r²SCAN's large moments on V made several metals' volumes over 5% too large in our tests."], "caution": "The crystal's structure or ground state is in some doubt; see the notes after the results.", "values": {"is_altermagnet": false, "largest_spin_moment_within_a_sphere_μB": 1.52}, "structure": {"cell": {"a": 3.081, "c": 15.605}, "sites": [["Ti", "4e", 0, 0, 0.4026], ["V", "4e", 0, 0, 0.2027], ["Ru", "2a", 0, 0, 0]], "relaxed_in": "r²SCAN", "starting_structure": "a calculated one from the Alexandria database"}, "ground_state": {"method": "r²SCAN", "program": "our DFT code", "energy_above_hull_meV_per_atom": 0, "magnetic_order": "antiferromagnetic"}, "repeats": [{"of": "an analysis of altermagnetism", "report": ["VASP calculated it again in r²SCAN, from its magnetic order and with no atom moved. The largest moment in an atom's sphere is 1.52 μB, where it was 1.52.", "Spin symmetry: it isn't an altermagnet, since a translation takes one spin's atoms to the other's, which makes the two spins' bands the same at every k-point. None of the orders that the ground state searched is one.", "VASP made no search of its own for magnetic orders."], "run_times": {"this_calculation": ["VASP, r²SCAN single point (10 atoms, 36 k-points, spin-polarised, light settings): 5.3 min on 4 vCPUs (Intel Xeon).", "VASP, r²SCAN single point (10 atoms, 336 k-points, spin-polarised): 18 min on 16 vCPUs (AMD EPYC).", "Together these used 5.2 vCPU-hours."]}}], "notes_on_the_results": {"notes": ["It isn't an altermagnet, since a translation takes one spin's atoms to the other's, which makes the two spins' bands the same at every k-point. None of the orders that were searched is one.", "The remaining notes are on the crystal's structure and ground state.", "In its magnetic order, a distortion strains the crystal by up to 0.8%, which is averaged out in the structure that is given."]}}